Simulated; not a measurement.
{"formula": "ZrFePt6", "space_group": "P4/mmm", "property": "magnetocrystalline anisotropy and orbital moments", "method": {"name": "r²SCAN with spin–orbit coupling, in the projected form, by second variation, summed by tetrahedra", "program": "dft", "known_error": "On 20 ferromagnetic metals in our tests, given their measured structures and orders, it had the measured easy direction for 16 and the anisotropy constant within a factor of two for 10, but another order can reverse its sign. r²SCAN has no unique form for spins that can tilt. On 60 random magnets with small cells, in the DFT code but with smearing, older PAW data and coarser k-meshes, the spin–orbit part in its multicollinear form, which we trust less, differed from the projected form's by a median of 21%, and had the other sign for 6. In the projected form, second variation came within 10% of self-consistent runs for 56 of the 58 of those that had both."}, "notes": ["In the calculated order, spins are opposed in half of the Fe–Fe pairs at 3.96 Å and in all at 5.60 Å. The real crystal's pattern can be another.", "With so heavy an element, second variation can be a third off a self-consistent result.", "The anisotropy is for 0 K, and includes the dipolar energy. We haven't tested the orbital moments against measurements.", "An element's sites are numbered as they come in the structure.", "The remaining notes are on the crystal's structure and ground state.", "r²SCAN puts the magnetic metals Cr, Fe and Co too low in energy beside many of their compounds, so one that has been made can seem unstable, most of all where that element is among its competing phases.", "r²SCAN can give a metal moments that are too large, or that the real one lacks, and can choose the wrong order."], "values": {"anisotropy_constant_MJ_per_m3": 0.66, "anisotropy_energy_meV_per_magnetic_atom": 0.51, "easy_axis": "a", "hard_axis": "b", "direction_is_clear_of_the_k_point_error": true, "orbital_moments_μB": {"spins along a": {"Fe": 0.044, "Pt3": 0.016}, "spins along c": {"Fe": 0.054, "Pt3": 0.016}}}, "structure": {"cell": {"a": 3.962, "c": 7.887}, "sites": [["Zr", "1a", 0, 0, 0], ["Fe", "1b", 0, 0, 0.5], ["Pt", "1c", 0.5, 0.5, 0], ["Pt", "1d", 0.5, 0.5, 0.5], ["Pt", "4i", 0, 0.5, 0.2568]], "relaxed_in": "r²SCAN", "starting_structure": "a calculated one from the Alexandria database"}, "ground_state": {"method": "r²SCAN", "program": "dft", "energy_above_hull_meV_per_atom": 2, "magnetic_order": "antiferromagnetic"}, "notes_on_the_results": {"notes": ["Spin–orbit coupling is added to the collinear state by second variation. In r²SCAN the spin moments within atomic spheres are Fe ±3.66; Pt3 ±0.06 and 0.00 μB.", "The easiest direction is a. Spins along c cost 0.51 meV per magnetic atom more, and along b, the hardest, 0.56. The barrier between the first two is K = 0.66 MJ/m³, to within about 0.03 from the k-points and how they are summed. The order has less symmetry than the crystal, and this is for the domain whose spins are reversed by the shortest step along b and kept by that along a.", "In meV per magnetic atom, the energy along c less that along a is made of +0.53 from spin–orbit coupling in second variation with smearing, −0.04 from removing the smearing and +0.02 from the dipolar fields between the atoms (without a sample's shape). Half the change in each element's spin–orbit energy is Zr +0.01, Fe −0.20, Pt +0.64. That splits what two elements cause together equally between them, and would add up to the first part if second order were exact.", "Orbital moments are means over a site's atoms, projected on orthogonalised (Löwdin) atomic orbitals, in second variation, and positive where parallel to the atom's spin.", "The dipolar part is summed over the spin density of the run without spin–orbit coupling. It leaves out each atom's field on itself, taking an atom to be all the points that lie nearest to it.", "In its projected form, r²SCAN sees the spin density only along the direction that is being tested, so a tilt of the spins away from that direction has no exchange field.", "By the DFT code's own check, second variation's spin–orbit part may be off even in sign, through terms of higher order in the coupling or too coarse a k-mesh.", "The finest k-mesh has 6,750 points. The directions' energies are summed on it by tetrahedra, which have no smearing but converge more slowly with the k-mesh. The density, the spin and orbital moments and the elements' shares have a Gaussian smearing of 0.1 eV. The PAW data and the cutoff, of 627 eV, are the defaults of the DFT code."]}, "run_times": {"this_property": ["r²SCAN single point (16 atoms, 250 k-points, spin-polarised): 38 s on 8 vCPUs (Intel Xeon).", "NumPy and SciPy, dipolar sum over the spin density: 7 s on 8 vCPUs (Intel Xeon).", "r²SCAN single point with force-theorem magnetic anisotropy, continued from the converged state, 2 runs (16 atoms, 250 k-points, spin-polarised): 8.8 min (2,000-point k-mesh for the non-self-consistent bands) and 19 min (6,750-point k-mesh for the non-self-consistent bands) on 8 vCPUs (Intel Xeon).", "Together these used 3.8 vCPU-hours."]}}